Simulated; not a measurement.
{"series": "Ions by the loss of F from TiF₄₋ₙ(OH)ₙ, in the gas", "what_changes": "the number of F ligands that OH replaces, n", "about": "These values are gathered from the members' own records, and the series may have further members that aren't given here. A pair of members is compared in the methods that have both. The methods disagree on it if two put it in opposite orders, each by more than any stated margin, and it's otherwise too close to tell if one is within that margin. Signs are counted likewise. A percentage is null where the mean size is within the margin. Agreement between methods doesn't show that they're right.", "quantities": [{"quantity": "the threshold at 0 K of dissociative attachment, with the electron on what is lost, in eV", "methods_and_checks": ["A threshold is the least energy that an electron has to bring for the parts at rest, with no barrier or resonance calculated, and a negative one means that the step gives out energy. Single points in PySCF, in a triple-zeta basis with diffuse functions (quadruple zeta for CCSD(T)), on ωB97X-D3(BJ) structures, with a shared spin–orbit shift and, unless the value is vertical, zero-point energy. A member may never have been made. Each ion has the lowest form that any start reached. Other isomers weren't searched for, and may lie lower. Thresholds of attachment aren't checked against measurements."], "members": [{"member": "e⁻ + TiF4 → TiF3 + F⁻", "ωB97M-V": 2.24, "PBE0-D3(BJ)": 2.37, "r²SCAN-D4": 2.73, "B2GP-PLYP-D3(BJ)": 2.35, "CCSD(T)": 2.42}, {"member": "e⁻ + TiF3(OH) → TiF2(OH) + F⁻", "ωB97M-V": 2.25, "PBE0-D3(BJ)": 2.39, "r²SCAN-D4": 2.74, "B2GP-PLYP-D3(BJ)": 2.37, "CCSD(T)": 2.43}, {"member": "e⁻ + TiF2(OH)2 → TiF(OH)2 + F⁻", "ωB97M-V": 2.27, "PBE0-D3(BJ)": 2.42, "r²SCAN-D4": 2.75, "B2GP-PLYP-D3(BJ)": 2.39, "CCSD(T)": 2.45}, {"member": "e⁻ + TiF(OH)3 → Ti(OH)3 + F⁻", "ωB97M-V": 2.32, "PBE0-D3(BJ)": 2.46, "r²SCAN-D4": 2.77, "B2GP-PLYP-D3(BJ)": 2.45, "CCSD(T)": 2.5}], "agreement": {"margin": 0.05, "all methods": {"on_each_member's_sign": {"agree": 4, "disagree": 0}, "on_each_pair's_order": {"agree": 0, "disagree": 0, "too_close_to_tell": 6}}, "PBE0-D3(BJ) against ωB97M-V": {"on_each_member's_sign": {"agree": 4, "disagree": 0}, "on_each_pair's_order": {"agree": 2, "disagree": 0, "too_close_to_tell": 4}, "mean_difference": 0.14, "mean_absolute_difference_as_percent_of_the_mean_size": 6.2, "mean_absolute_difference_in_changes_between_members_as_percent_of_their_mean_size": null}, "r²SCAN-D4 against ωB97M-V": {"on_each_member's_sign": {"agree": 4, "disagree": 0}, "on_each_pair's_order": {"agree": 0, "disagree": 0, "too_close_to_tell": 6}, "mean_difference": 0.478, "mean_absolute_difference_as_percent_of_the_mean_size": 21.0, "mean_absolute_difference_in_changes_between_members_as_percent_of_their_mean_size": null}, "B2GP-PLYP-D3(BJ) against ωB97M-V": {"on_each_member's_sign": {"agree": 4, "disagree": 0}, "on_each_pair's_order": {"agree": 2, "disagree": 0, "too_close_to_tell": 4}, "mean_difference": 0.12, "mean_absolute_difference_as_percent_of_the_mean_size": 5.3, "mean_absolute_difference_in_changes_between_members_as_percent_of_their_mean_size": null}, "CCSD(T) against ωB97M-V": {"on_each_member's_sign": {"agree": 4, "disagree": 0}, "on_each_pair's_order": {"agree": 2, "disagree": 0, "too_close_to_tell": 4}, "mean_difference": 0.18, "mean_absolute_difference_as_percent_of_the_mean_size": 7.9, "mean_absolute_difference_in_changes_between_members_as_percent_of_their_mean_size": null}}}, {"quantity": "the threshold at 0 K of dissociative ionisation, in eV", "methods_and_checks": ["A threshold is the least energy that an electron has to bring for the parts at rest, with no barrier or resonance calculated, and a negative one means that the step gives out energy. Single points in PySCF, in a triple-zeta basis with diffuse functions (quadruple zeta for CCSD(T)), on ωB97X-D3(BJ) structures, with a shared spin–orbit shift and, unless the value is vertical, zero-point energy. A member may never have been made. Each ion has the lowest form that any start reached. Other isomers weren't searched for, and may lie lower. The check that follows covers only the members that are marked as within it. On 16 measured thresholds of dissociative ionisation (of halomethanes, three hydrides and three carbonyls), ωB97M-V is off by a mean of 0.25 eV (2.1%), which passes the limit of 3% that was set beforehand, as do its trends."], "members": [{"member": "e⁻ + TiF4 → TiF3⁺ + F + 2 e⁻", "ωB97M-V": 15.04, "PBE0-D3(BJ)": 14.96, "r²SCAN-D4": 15.06, "B2GP-PLYP-D3(BJ)": 15.06, "CCSD(T)": 15.17}, {"member": "e⁻ + TiF3(OH) → TiF2(OH)⁺ + F + 2 e⁻", "ωB97M-V": 14.31, "PBE0-D3(BJ)": 14.22, "r²SCAN-D4": 14.35, "B2GP-PLYP-D3(BJ)": 14.31, "CCSD(T)": 14.42}, {"member": "e⁻ + TiF2(OH)2 → TiF(OH)2⁺ + F + 2 e⁻", "ωB97M-V": 13.67, "PBE0-D3(BJ)": 13.57, "r²SCAN-D4": 13.73, "B2GP-PLYP-D3(BJ)": 13.64, "CCSD(T)": 13.75}, {"member": "e⁻ + TiF(OH)3 → Ti(OH)3⁺ + F + 2 e⁻", "ωB97M-V": 13.11, "PBE0-D3(BJ)": 13.02, "r²SCAN-D4": 13.19, "B2GP-PLYP-D3(BJ)": 13.08, "CCSD(T)": 13.21}], "agreement": {"margin": 0.05, "all methods": {"on_each_member's_sign": {"agree": 4, "disagree": 0}, "on_each_pair's_order": {"agree": 6, "disagree": 0}}, "PBE0-D3(BJ) against ωB97M-V": {"on_each_member's_sign": {"agree": 4, "disagree": 0}, "on_each_pair's_order": {"agree": 6, "disagree": 0}, "mean_difference": -0.09, "mean_absolute_difference_as_percent_of_the_mean_size": 0.6, "mean_absolute_difference_in_changes_between_members_as_percent_of_their_mean_size": 0.9}, "r²SCAN-D4 against ωB97M-V": {"on_each_member's_sign": {"agree": 4, "disagree": 0}, "on_each_pair's_order": {"agree": 6, "disagree": 0}, "mean_difference": 0.05, "mean_absolute_difference_as_percent_of_the_mean_size": 0.4, "mean_absolute_difference_in_changes_between_members_as_percent_of_their_mean_size": 3.1}, "B2GP-PLYP-D3(BJ) against ωB97M-V": {"on_each_member's_sign": {"agree": 4, "disagree": 0}, "on_each_pair's_order": {"agree": 6, "disagree": 0}, "mean_difference": -0.01, "mean_absolute_difference_as_percent_of_the_mean_size": 0.1, "mean_absolute_difference_in_changes_between_members_as_percent_of_their_mean_size": 2.8}, "CCSD(T) against ωB97M-V": {"on_each_member's_sign": {"agree": 4, "disagree": 0}, "on_each_pair's_order": {"agree": 6, "disagree": 0}, "mean_difference": 0.105, "mean_absolute_difference_as_percent_of_the_mean_size": 0.7, "mean_absolute_difference_in_changes_between_members_as_percent_of_their_mean_size": 2.5}}}, {"quantity": "the threshold at 0 K of dissociative attachment, with the electron on what remains, in eV", "methods_and_checks": ["A threshold is the least energy that an electron has to bring for the parts at rest, with no barrier or resonance calculated, and a negative one means that the step gives out energy. Single points in PySCF, in a triple-zeta basis with diffuse functions (quadruple zeta for CCSD(T)), on ωB97X-D3(BJ) structures, with a shared spin–orbit shift and, unless the value is vertical, zero-point energy. A member may never have been made. Each ion has the lowest form that any start reached. Other isomers weren't searched for, and may lie lower. Thresholds of attachment aren't checked against measurements."], "members": [{"member": "e⁻ + TiF4 → TiF3⁻ + F", "note": "In the reference determinant of CCSD(T), TiF3⁻ is a mixture of spins (⟨S²⟩ is 0.57, against 0.00 for a pure singlet), which makes CCSD(T) less sure.", "ωB97M-V": 4.51, "PBE0-D3(BJ)": 4.7, "r²SCAN-D4": 5.16, "B2GP-PLYP-D3(BJ)": 4.79, "CCSD(T)": 4.78}, {"member": "e⁻ + TiF3(OH) → TiF2(OH)⁻ + F", "note": "In the reference determinant of CCSD(T), TiF2(OH)⁻ is a mixture of spins (⟨S²⟩ is 0.56, against 0.00 for a pure singlet), which makes CCSD(T) less sure.", "ωB97M-V": 4.89, "PBE0-D3(BJ)": 5.05, "r²SCAN-D4": 5.45, "B2GP-PLYP-D3(BJ)": 5.14, "CCSD(T)": 5.13}, {"member": "e⁻ + TiF2(OH)2 → TiF(OH)2⁻ + F", "note": "In the reference determinant of CCSD(T), TiF(OH)2⁻ is a mixture of spins (⟨S²⟩ is 0.47, against 0.00 for a pure singlet), which makes CCSD(T) less sure.", "ωB97M-V": 5.2, "PBE0-D3(BJ)": 5.34, "r²SCAN-D4": 5.69, "B2GP-PLYP-D3(BJ)": 5.41, "CCSD(T)": 5.38}, {"member": "e⁻ + TiF(OH)3 → Ti(OH)3⁻ + F", "ωB97M-V": 5.47, "PBE0-D3(BJ)": 5.62, "r²SCAN-D4": 5.94, "B2GP-PLYP-D3(BJ)": 5.62, "CCSD(T)": 5.54}], "agreement": {"margin": 0.05, "all methods": {"on_each_member's_sign": {"agree": 4, "disagree": 0}, "on_each_pair's_order": {"agree": 6, "disagree": 0}}, "PBE0-D3(BJ) against ωB97M-V": {"on_each_member's_sign": {"agree": 4, "disagree": 0}, "on_each_pair's_order": {"agree": 6, "disagree": 0}, "mean_difference": 0.16, "mean_absolute_difference_as_percent_of_the_mean_size": 3.2, "mean_absolute_difference_in_changes_between_members_as_percent_of_their_mean_size": 5.0}, "r²SCAN-D4 against ωB97M-V": {"on_each_member's_sign": {"agree": 4, "disagree": 0}, "on_each_pair's_order": {"agree": 6, "disagree": 0}, "mean_difference": 0.543, "mean_absolute_difference_as_percent_of_the_mean_size": 10.8, "mean_absolute_difference_in_changes_between_members_as_percent_of_their_mean_size": 19.1}, "B2GP-PLYP-D3(BJ) against ωB97M-V": {"on_each_member's_sign": {"agree": 4, "disagree": 0}, "on_each_pair's_order": {"agree": 6, "disagree": 0}, "mean_difference": 0.223, "mean_absolute_difference_as_percent_of_the_mean_size": 4.4, "mean_absolute_difference_in_changes_between_members_as_percent_of_their_mean_size": 13.5}, "CCSD(T) against ωB97M-V": {"on_each_member's_sign": {"agree": 4, "disagree": 0}, "on_each_pair's_order": {"agree": 6, "disagree": 0}, "mean_difference": 0.19, "mean_absolute_difference_as_percent_of_the_mean_size": 3.8, "mean_absolute_difference_in_changes_between_members_as_percent_of_their_mean_size": 20.7}}}]}